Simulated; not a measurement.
{"formula": "Ba5Nb4O15", "space_group": "P-3m1", "property": "the gap in a hybrid whose share of exact exchange follows the crystal's screening", "method": {"name": "a dielectric-dependent hybrid, starting from the crystal as relaxed in r²SCAN", "program": "dft", "run_in": "DD-r²SCANH with spin–orbit coupling", "in_general": "DD-r²SCANH is r²SCAN with a share 1/ε∞ of exact exchange at every range. Elements beyond Ni bring spin–orbit coupling, except beside some lanthanides. Zero-point motion, narrowing wide gaps by up to 1 eV, is omitted. Allowing for both, over 39 solids (Riemelmoser et al., 2026, Nat. Commun. 17, 8323) its mean error was 0.1 eV for gaps under 4.5 eV and 0.4 above. HSE06 rivals it only below 2 eV. The DFT code gives the permittivity and the levels, and our own scripts find the band edges among them.", "caveats": ["This hybrid has no fitted number, but its authors chose r²SCAN as its base by agreement with measured band gaps, and this crystal may have been among those compared."]}, "notes": ["The DFT code calculated the crystal as relaxed in r²SCAN, with no atom moved, in the dielectric-dependent hybrid DD-r²SCANH, which here is r²SCAN with 21.6% exact exchange at every range."], "values": {"band_gap_by_DD-r²SCANH_in_eV": 4.9, "excess_of_the_least_direct_gap_over_the_band_gap_by_DD-r²SCANH_in_eV": 0.02, "electronic_permittivity_by_r²SCAN": 4.64}, "structure": {"cell": {"a": 5.811, "c": 11.821}, "sites": [["Ba", "1a", 0, 0, 0], ["Ba", "2d", "1/3", "2/3", 0.2083], ["Ba", "2d", "1/3", "2/3", 0.5708], ["Nb", "2c", 0, 0, 0.317], ["Nb", "2d", "1/3", "2/3", 0.8948], ["O", "3e", 0.5, 0, 0], ["O", "6i", 0.1634, 0.8366, 0.3871], ["O", "6i", 0.1696, 0.8304, 0.8082]], "relaxed_in": "r²SCAN", "starting_structure": "a measured one from the Crystallography Open Database"}, "notes_on_the_results": {"notes": ["That share is the inverse of the electronic permittivity, which by perturbation theory in r²SCAN is 4.64, the mean of the principal values 4.27, 4.82 and 4.82.", "Band gap in DD-r²SCANH, with spin–orbit coupling: 4.90 eV, indirect, from A to Γ. At their nearest, the two edges' k-points lie 0.27 Å⁻¹ apart. The least direct gap is 4.92 eV, at A. Without the coupling the band gap is 4.92 eV. The change that the coupling makes was found on a coarser k-mesh."]}, "run_times": {"this_calculation": ["r²SCAN DFPT permittivity and Born charges with their ground state (24 atoms, 36 k-points, 48-point k-mesh for the field's response in a reduced basis): 1.7 min on 16 vCPUs (AMD EPYC).", "r²SCAN-based global hybrid single point with band energies, 2 runs (24 atoms): 68 s (18 k-points, bands at 2 k-points) and 2.3 min (36 k-points, bands at 3 k-points) on 16 vCPUs (Intel Xeon).", "r²SCAN+SOC single point with band energies (24 atoms, 36 k-points, with a search for the band edges over many further k-points): 15 min on 16 vCPUs (Intel Xeon).", "r²SCAN-based global hybrid+SOC single point (24 atoms, 18 k-points): 3.8 min on 16 vCPUs (AMD EPYC).", "Together these used 6.3 vCPU-hours."]}}